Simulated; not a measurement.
{"formula": "ZnAlSb2", "space_group": "I-42d", "property": "plasma frequency and Fermi velocity", "method": {"name": "r²SCAN+rVV10", "program": "The DFT code and BoltzTraP2 26.3.1", "known_error": "In our tests on 28 metals, its plasma frequencies missed the measured ones by 13% in the median and were mostly too high, most of all in the magnets Fe and FeSn, at 1.7 and 2.6 times the measured."}, "notes": ["BoltzTraP2 interpolated the bands from 288 irreducible k-points. The sums over the Fermi surface are at 300 K, without spin–orbit coupling. The plasma frequency is Drude's, unscreened. All electrons are taken to have one mean free path λ, which isn't calculated. Correlations that make electrons heavier are left out."], "structure": {"cell": {"a": 6.143, "c": 11.993}, "sites": [["Zn", "4a", 0, 0, 0], ["Al", "4b", 0, 0, 0.5], ["Sb", "8d", 0.2436, 0.25, 0.125]], "relaxed_in": "r²SCAN+rVV10", "starting_structure": "a calculated one from the Alexandria database"}, "values": {"plasma_frequency_eV": 4.17, "rms_fermi_velocity_1e5_m_per_s": 5.74, "resistivity_times_mean_free_path_1e-16_ohm_m2": 18.0, "lowest_plasma_frequency_eV": 4.07, "highest_plasma_frequency_eV": 4.37, "resistivity_times_mean_free_path_along_best_axis_1e-16_ohm_m2": 16.8, "resistivity_times_mean_free_path_along_worst_axis_1e-16_ohm_m2": 18.6}, "ground_state": {"method": "r²SCAN+rVV10", "program": "dft", "energy_above_hull_meV_per_atom": 108, "magnetic_order": "none"}, "notes_on_the_results": {"notes": ["The plasma frequency is 4.07 eV in the ab plane and 4.37 along c, with a root mean square of 4.17. On their own k-mesh, these sums have 0.57 states per eV and atom at the Fermi level.", "The resistivity times λ is 18.6 × 10⁻¹⁶ Ω m² in the ab plane and 16.8 along c, with a harmonic mean of 18.0."]}, "run_times": {"this_property": ["r²SCAN+rVV10 single point with band energies (8 atoms, 200 k-points, bands at 46 k-points): 18 s on 4 vCPUs (Intel Xeon).", "r²SCAN+rVV10 single point with band energies, 4 runs (8 atoms, 200 k-points): from 9 s (bands at 100 k-points) to 34 s (bands at 320 k-points) on 16 vCPUs, summing to 73 s.", "BoltzTraP2, band interpolation and Boltzmann transport, 3 runs (8 atoms): from 6 s (4 bands, 46 irreducible k-points) to 6 s (5 bands, 288 irreducible k-points) on 4 vCPUs (Intel Xeon), summing to 18 s.", "Together these used 22 vCPU-minutes."]}}